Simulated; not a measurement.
{"formula": "YRh3Si2", "space_group": "P6/mmm", "property": "Seebeck coefficient against doping and temperature", "of": {"carriers": "holes"}, "method": {"name": "Boltzmann equation at a constant relaxation time, on HSE06's bands with spin–orbit coupling, as our own script fitted them to its levels and r²SCAN's", "program": "The DFT code and BoltzTraP2 26.3.1", "known_error": "In our tests on five undoped semimetals at 300 K, it had the wrong sign in two, and missed the measured coefficients by 8 to 79 μV/K, while it gave another, Fe₂VAl, a false gap of about 1 eV. In later tests with the DFT code on ScAs and WSi₂, whose bands overlap by over 1 eV, it had the right signs, and missed their small coefficients by up to 7 μV/K. Our only test on a doped crystal whose bands overlap by over 0.1 eV in r²SCAN was Cu₃SbSe₄, which is really a semiconductor, and there it missed measured coefficients by up to 370 μV/K."}, "notes": ["Each mass is that of one parabolic band with as many holes and the same conductivity or Seebeck coefficient. Those are of the holes alone, and count the undoped crystal's own among them.", "The values without an axis are for grains of all orientations side by side.", "While one sign of carrier conducts, the coefficient depends on how the relaxation time changes with energy, and not on its length. The second set of values has scattering in proportion to the density of states, which in doped crystals missed measurements by more, nearly always falling short, and sometimes had the wrong sign. Among undoped semimetals it had the measured sign in CoSi, NbP, NbAs, TaAs and ScAs, but on r²SCAN's bands not in Fe₂VAl.", "Doping only moves the Fermi level in the static crystal's bands, which is crude at 10²¹ per cm³. Phonon drag and polarons are left out, and whether the crystal can be so doped or so heated isn't calculated.", "The remaining notes are on the crystal's structure and ground state.", "A real form can lie above another if it is made at high pressure or temperature. DFT can also misrank two forms, as r²SCAN puts rutile above anatase, and hcp Co above bcc."], "caution": "Some of these results are doubtful; see the notes after them.", "values": {"net_doping_per_cm3": [1e+18, 1e+19, 1e+20, 1e+21], "seebeck_coefficient_microvolt_per_K": {"300 K": [-3, -3, -2, 1], "600 K": [-4, -4, -4, -1], "900 K": [-6, -6, -6, -4]}, "seebeck_coefficient_with_scattering_by_density_of_states_microvolt_per_K": {"300 K": [16, 16, 17, 19], "600 K": [7, 7, 8, 12], "900 K": [-4, -4, -3, -1]}, "seebeck_coefficient_by_axis_microvolt_per_K": {"a": {"300 K": [-10, -10, -9, -3], "600 K": [-16, -16, -16, -11], "900 K": [-21, -21, -21, -18]}, "c": {"300 K": [-1, -1, 0, 1], "600 K": [-2, -2, -1, 1], "900 K": [-2, -2, -2, 0]}}, "conductivity_over_relaxation_time_1e18_per_ohm_m_s": {"300 K": [610, 610, 610, 620], "600 K": [630, 630, 630, 620], "900 K": [640, 640, 640, 630]}, "conductivity_over_relaxation_time_by_axis_1e18_per_ohm_m_s": {"a": {"300 K": [180, 180, 170, 170], "600 K": [180, 180, 180, 170], "900 K": [190, 190, 190, 180]}, "c": {"300 K": [1500, 1500, 1500, 1500], "600 K": [1500, 1500, 1500, 1500], "900 K": [1500, 1500, 1500, 1500]}}, "undoped_seebeck_coefficient_microvolt_per_K": {"300 K": -3, "600 K": -4, "900 K": -6}, "undoped_seebeck_coefficient_with_scattering_by_density_of_states_microvolt_per_K": {"300 K": 16, "600 K": 7, "900 K": -4}, "undoped_seebeck_coefficient_by_axis_microvolt_per_K": {"a": {"300 K": -10, "600 K": -16, "900 K": -21}, "c": {"300 K": -1, "600 K": -2, "900 K": -2}}, "undoped_conductivity_over_relaxation_time_1e18_per_ohm_m_s": {"300 K": 610, "600 K": 630, "900 K": 640}, "undoped_conductivity_over_relaxation_time_by_axis_1e18_per_ohm_m_s": {"a": {"300 K": 180, "600 K": 180, "900 K": 190}, "c": {"300 K": 1500, "600 K": 1500, "900 K": 1500}}, "undoped_carriers_of_each_sign_per_cm3": {"300 K": 8.4e+21, "600 K": 8.5e+21, "900 K": 8.6e+21}, "fermi_level_below_the_valence_band_top_eV": {"300 K": [1.54, 1.54, 1.55, 1.6], "600 K": [1.55, 1.55, 1.55, 1.6], "900 K": [1.55, 1.55, 1.55, 1.6]}, "conductivity_mass_in_electron_masses": {"300 K": [0.86, 0.86, 0.85, 0.81], "600 K": [0.85, 0.85, 0.84, 0.81], "900 K": [0.84, 0.84, 0.84, 0.81]}, "seebeck_mass_in_electron_masses": {"300 K": [1.8, 1.8, 1.8, 1.5], "600 K": [1.5, 1.5, 1.5, 1.5], "900 K": [1.2, 1.2, 1.2, 1.2]}, "highest_power_factor_over_relaxation_time_1e10_W_per_m_K2_s": {"300 K": 0.027}, "doping_at_that_power_factor_per_cm3": {"300 K": 8e+20}, "seebeck_coefficient_at_that_power_factor_microvolt_per_K": {"300 K": 1}, "overlap_of_these_bands_eV": 2.96}, "structure": {"cell": {"a": 5.495, "c": 3.638}, "sites": [["Y", "1a", 0, 0, 0], ["Rh", "3g", 0.5, 0, 0.5], ["Si", "2c", "1/3", "2/3", 0]], "relaxed_in": "r²SCAN", "starting_structure": "a calculated one from the Materials Project"}, "ground_state": {"method": "r²SCAN", "program": "dft", "energy_above_hull_meV_per_atom": 48, "magnetic_order": "none"}, "notes_on_the_results": {"notes": ["The bands are r²SCAN's, corrected by a fit to HSE06's own levels at 58 k-points. Near the edges the fit misses a point that is left out of it by about 14 meV, on average.", "The bands have an overlap of 2.96 eV, against an overlap of 2.41 eV in r²SCAN with spin–orbit coupling. A narrow gap or an overlap can change much with the method, and these results with it.", "Within 0.3 eV of their top, the valence bands have maxima at a point near k = (0.33, 0.33, 0.17) (4 valleys). Here k is in the reciprocal axes of the conventional cell. Valleys with a barrier of under 15 meV between them count as one.", "BoltzTraP2 interpolated the bands from 791 k-points that symmetry leaves distinct, and misses further points in and around the overlap by about 11 meV.", "If the real crystal has a gap, even HSE06 may leave it too narrow or closed, since the structure was relaxed without one, which can move the bonds that set it.", "The undoped crystal's own electrons and holes change the coefficient by 10 μV/K or more up to 10²¹ per cm³ at 300 K, up to 10²¹ at 600 K and up to 10²¹ at 900 K, and the second set's often at heavier doping and lower temperature too. Those values, of which some even have their sign reversed, hang on the overlap, and on giving electrons and holes the same relaxation time.", "The undoped values hang on the overlap, and the coefficient above all on the assumption that electrons and holes have the same relaxation time. At 300 and 600 K the two sets disagree even in its sign, so the bands alone don't settle it.", "The highest power factor is sought among the dopings of 10¹⁷ to 10²¹ per cm³ that give the coefficient the carriers' own sign, and leave the Fermi level within 0.5 eV of the overlap. At 600 and 900 K there is no such doping. At 300 K its coefficient is under 100 μV/K in size, so the carriers' own conduction of heat would leave a poor thermoelectric.", "The remaining notes are on the crystal's structure and ground state.", "The crystal lies 48 meV per atom above another structure of this formula, one from the Materials Project in space group Imma."]}, "run_times": {"this_property": ["r²SCAN+SOC single point with band energies, 11 runs (6 atoms, 704 k-points): from 6 s (bands at 4 k-points) to 23 s (bands at 132 k-points) on 16 vCPUs, summing to 2.9 min.", "Gaussian-process model of a hybrid's correction to the bands, 4 runs: 2 s each on 4 vCPUs (AMD EPYC), summing to 8 s.", "HSE06+SOC single point with band energies, 3 runs (6 atoms, 80 k-points, light settings): from 50 s (bands at 18 k-points) to 1.9 min (bands at 14 k-points) on 16 vCPUs, summing to 3.8 min.", "BoltzTraP2, band interpolation and Boltzmann transport (6 atoms, 12 bands, 791 irreducible k-points): 61 s on 4 vCPUs (AMD EPYC).", "BoltzTraP2, band interpolation and search for valleys (6 atoms, 12 bands, 791 irreducible k-points): 45 s on 4 vCPUs (AMD EPYC).", "Together these used 1.9 vCPU-hours."]}}